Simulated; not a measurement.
{"material": "amorphous Al₀.₇Ta₀.₃O₁.₈ on monolayer MoTe₂", "family": "amorphous insulators on monolayer channels", "design": {"channel": "MoTe2", "host": "Al", "guest": "Ta", "share": 0.3, "nitrogen": 0}, "what": "one periodic stack of amorphous Al₀.₇Ta₀.₃O₁.₈ and monolayer MoTe₂, with two interfaces", "formula": "Al38Mo12Ta16H8O101Te24", "method": "A stack is periodic, with one perfect trigonal prismatic sheet of 12 formula units between the two faces of a film of the insulator. The film was melted and quenched alone by the learned potential PET-MAD, with every mass set to 25 u, and four hydrogens on each face, which extra anions balance (two H₂O in an oxide). Restraints kept it within 21 Å, the anions apart, and each hydrogen on an anion near its face. That potential, with D3's dispersion, laid the sheet on the film and set the stack's height. Then r²SCAN+rVV10 relaxed its atoms for up to about eight steps at Γ, and r²SCAN at one other k-point lined up the sheet and the film's middle by the potentials at their atoms. The insulator's edges are medians over 6 cells of the glass alone, which PET-MAD quenched and r²SCAN relaxed. They are from PBE0 with 1/ε∞ of exact exchange, in one snapshot of PET-MAD's zero-point and 300 K vibrations. The sheet is cut from the 2H crystal, as r²SCAN+rVV10 relaxes that. Its edges are the free sheet's in HSE06, each moved as spin–orbit coupling moves r²SCAN's. The code is our DFT code, but for the crystal, the spin–orbit shifts and the glass's ε∞, which are VASP's.", "check_against_measurements": {"summary": "This method failed its check, against 20 barriers for holes by photoemission on MoS₂ and WS₂ of one or more layers. A change of insulator was 1.31 eV off (root mean square), where 0.5 was allowed and predicting no change gives 1.28. The values were 1.0 eV off, and the worst, one each of TiO₂ and ZnO, 2.5 eV. Three changes of channel on silica were 0.95 eV off, against 0.57. Six conduction edges by internal photoemission were from 0.4 eV too low to 1.4 eV too high. These figures are from before hydrogen was tethered to the anions in the melt. The channel's gap, which the barrier for electrons subtracts, is unchecked, as are the density, the permittivity and the bonds.", "properties": {}}, "caveats": ["The barriers rest on the dipoles of the film's faces, which the potential and the assumed amount of hydrogen set, and the standard errors leave that out. The potential feels no long-range field, and nothing keeps a film unpolarised. So a stack's barriers are for the film's middle, between faces whose own can differ by 2 eV. An insulator that is grown on a sheet may meet it quite differently, and its screening of the sheet's gap isn't included.", "A stack has a gap if r²SCAN gives it over 0.3 eV at its one k-point. The others are averaged in, and the mean is unsound if they are the majority.", "By our own rule, a cell is partly crystallised if its cations' strongest Bragg peak is over half a perfect crystal's. Glassy ones have 0.15 to 0.4 of it, and some lie between.", "The hybrid's gaps of these glasses can miss those of real films by about 2 eV either way. Silica's is 9.9 eV against a measured 8.9 (Afanas'ev and Stesmans, 2000).", "The quick quench leaves defects in some films, such as molecules of water, or silicon with under four anions."], "this_stack": {"electron_barrier_ev": 0.669, "hole_barrier_ev": 4.602, "r2scan_gap_at_one_k_point_ev": 1.011}, "mean_of_all_stacks": {"electron_barrier_ev": 1.264, "hole_barrier_ev": 4.007, "percent_with_a_gap": 100.0}, "partly_crystallised": false, "strongest_bragg_peak_of_the_cations": 0.244, "closest_pair_across_without_hydrogen": {"atoms": "Te–O", "angstrom": 2.93}, "hydrogens_on_no_anion": 0, "oxygens_with_two_or_more_hydrogens": 0, "quench_ps": 13.8, "structure_from_learned_potential": {"lattice_angstrom": [[12.271, 0.0, 0.0], [-6.135, 10.627, 0.0], [0.0, 0.0, 27.031]], "sites_fractional": [["Mo", 0.1627, 0.6644, 0.0499], ["Te", 0.8305, 0.3315, 0.9852], ["Te", 0.8295, 0.3315, 0.1174], ["Mo", 0.3281, 0.9966, 0.0509], ["Te", 0.9954, 0.6631, 0.9836], ["Te", 0.9965, 0.6653, 0.1167], ["Mo", 0.1617, 0.164, 0.0502], ["Te", 0.8281, 0.8311, 0.9833], ["Te", 0.8286, 0.83, 0.1159], ["Mo", 0.3274, 0.4963, 0.0491], ["Te", 0.995, 0.1645, 0.9834], ["Te", 0.995, 0.1632, 0.1168], ["Mo", 0.4952, 0.8306, 0.0498], ["Te", 0.1604, 0.4967, 0.9829], ["Te", 0.1636, 0.4984, 0.1165], ["Mo", 0.4948, 0.3311, 0.051], ["Te", 0.1629, 0.9977, 0.9837], ["Te", 0.1609, 0.9968, 0.1167], ["Mo", 0.6615, 0.6638, 0.0498], ["Te", 0.3286, 0.3292, 0.9833], ["Te", 0.3277, 0.3314, 0.1165], ["Mo", 0.8285, 0.9975, 0.0501], ["Te", 0.4951, 0.6641, 0.9829], ["Te", 0.493, 0.6619, 0.1152], ["Mo", 0.6627, 0.1644, 0.0512], ["Te", 0.3289, 0.8312, 0.9831], ["Te", 0.3292, 0.83, 0.1167], ["Mo", 0.8296, 0.4983, 0.051], ["Te", 0.4951, 0.1635, 0.9854], ["Te", 0.4952, 0.1642, 0.1173], ["Mo", 0.9956, 0.8308, 0.0496], ["Te", 0.6623, 0.4962, 0.9841], ["Te", 0.6621, 0.4988, 0.1172], ["Mo", 0.9965, 0.3313, 0.051], ["Te", 0.6621, 0.9987, 0.9838], ["Te", 0.6616, 0.9957, 0.1168], ["O", 0.0795, 0.1551, 0.5702], ["Al", 0.7766, 0.7713, 0.7388], ["O", 0.1887, 0.7251, 0.5217], ["Al", 0.7993, 0.1981, 0.7034], ["Al", 0.7475, 0.8006, 0.6223], ["Al", 0.4639, 0.2969, 0.8215], ["O", 0.5435, 0.3579, 0.4865], ["Al", 0.1938, 0.7316, 0.8158], ["O", 0.0697, 0.8443, 0.5734], ["Al", 0.4756, 0.0999, 0.591], ["O", 0.4579, 0.1034, 0.7445], ["Al", 0.7686, 0.2113, 0.5444], ["O", 0.5881, 0.7395, 0.8468], ["O", 0.4958, 0.181, 0.646], ["O", 0.4014, 0.1838, 0.5567], ["O", 0.6207, 0.2085, 0.5569], ["Al", 0.2157, 0.7544, 0.6954], ["O", 0.121, 0.6305, 0.4122], ["O", 0.8861, 0.514, 0.613], ["Ta", 0.4331, 0.3689, 0.4404], ["O", 0.7074, 0.1003, 0.3087], ["O", 0.9296, 0.365, 0.6876], ["O", 0.5773, 0.5127, 0.2527], ["O", 0.9279, 0.5457, 0.7591], ["O", 0.7962, 0.8615, 0.6807], ["O", 0.3232, 0.2642, 0.7877], ["O", 0.4429, 0.343, 0.6906], ["Al", 0.7858, 0.2401, 0.4239], ["O", 0.9473, 0.5658, 0.327], ["Ta", 0.4848, 0.0372, 0.8077], ["O", 0.3842, 0.6434, 0.3671], ["O", 0.1123, 0.507, 0.5663], ["O", 0.5154, 0.7537, 0.6732], ["Ta", 0.6322, 0.8961, 0.8201], ["O", 0.2938, 0.2875, 0.6097], ["O", 0.4718, 0.5477, 0.6354], ["O", 0.0616, 0.7642, 0.8153], ["O", 0.5387, 0.3717, 0.3895], ["Ta", 0.2465, 0.1907, 0.5419], ["O", 0.8765, 0.2947, 0.5907], ["O", 0.827, 0.6185, 0.2422], ["Ta", 0.996, 0.4454, 0.6167], ["Al", 0.9156, 0.0596, 0.585], ["Ta", 0.3101, 0.5233, 0.3147], ["O", 0.3185, 0.9586, 0.5983], ["O", 0.5459, 0.7583, 0.4499], ["Al", 0.1728, 0.9289, 0.8102], ["O", 0.2964, 0.8973, 0.8163], ["O", 0.6322, 0.6333, 0.7207], ["O", 0.6286, 0.3173, 0.2893], ["O", 0.444, 0.0565, 0.3228], ["O", 0.6291, 0.7299, 0.3118], ["Ta", 0.8894, 0.8688, 0.3742], ["Al", 0.1705, 0.9261, 0.6216], ["Al", 0.4654, 0.6682, 0.5999], ["O", 0.1847, 0.9955, 0.7521], ["Al", 0.2528, 0.2479, 0.3408], ["O", 0.7487, 0.8894, 0.7674], ["O", 0.1515, 0.8377, 0.4578], ["Al", 0.4899, 0.6116, 0.6978], ["O", 0.139, 0.8347, 0.6758], ["Al", 0.9291, 0.6838, 0.7766], ["O", 0.5801, 0.9507, 0.5053], ["Al", 0.5631, 0.6528, 0.2554], ["Al", 0.7564, 0.1694, 0.8557], ["O", 0.1106, 0.3576, 0.6392], ["O", 0.869, 0.8987, 0.5785], ["Al", 0.6667, 0.5174, 0.7446], ["O", 0.2215, 0.3469, 0.3074], ["Al", 0.3409, 0.3571, 0.7338], ["Al", 0.1699, 0.9827, 0.4411], ["O", 0.1399, 0.035, 0.8391], ["O", 0.7849, 0.0698, 0.5611], ["Al", 0.075, 0.7705, 0.5151], ["O", 0.1712, 0.0768, 0.3272], ["O", 0.6963, 0.2512, 0.7092], ["Ta", 0.5489, 0.2519, 0.7079], ["O", 0.1795, 0.0574, 0.4989], ["O", 0.771, 0.6381, 0.7856], ["O", 0.572, 0.3668, 0.7708], ["O", 0.3118, 0.3229, 0.5001], ["O", 0.3905, 0.2493, 0.318], ["O", 0.9422, 0.1047, 0.6494], ["O", 0.084, 0.4156, 0.771], ["Ta", 0.5615, 0.4193, 0.3214], ["O", 0.1873, 0.2439, 0.7134], ["O", 0.3881, 0.8686, 0.432], ["O", 0.2816, 0.2854, 0.4027], ["Al", 0.3311, 0.093, 0.3439], ["O", 0.7051, 0.0293, 0.6884], ["O", 0.9229, 0.351, 0.3909], ["O", 0.9013, 0.2913, 0.8436], ["Ta", 0.0325, 0.5118, 0.3658], ["O", 0.1853, 0.6812, 0.7539], ["O", 0.8617, 0.993, 0.347], ["O", 0.0693, 0.2051, 0.816], ["O", 0.7344, 0.7518, 0.402], ["Al", 0.2504, 0.6269, 0.5405], ["Al", 0.3817, 0.8635, 0.6155], ["O", 0.3746, 0.5086, 0.7362], ["O", 0.8011, 0.2607, 0.4853], ["O", 0.6945, 0.4636, 0.6877], ["Ta", 0.561, 0.6885, 0.3751], ["O", 0.4084, 0.5907, 0.5422], ["O", 0.1971, 0.6428, 0.8629], ["O", 0.8877, 0.1657, 0.7457], ["O", 0.6721, 0.1911, 0.9027], ["Al", 0.5605, 0.3113, 0.5438], ["O", 0.5932, 0.4188, 0.5942], ["O", 0.6493, 0.7569, 0.2092], ["Ta", 0.6137, 0.1782, 0.3236], ["O", 0.7826, 0.6764, 0.6105], ["Al", 0.7475, 0.518, 0.6274], ["Ta", 0.139, 0.1267, 0.7832], ["O", 0.153, 0.5206, 0.3203], ["O", 0.9117, 0.7026, 0.5125], ["O", 0.3767, 0.8549, 0.6802], ["Al", 0.6304, 0.9427, 0.5647], ["Al", 0.8467, 0.0118, 0.715], ["O", 0.6216, 0.802, 0.5875], ["O", 0.7169, 0.0694, 0.4132], ["O", 0.3505, 0.7203, 0.5921], ["O", 0.0195, 0.9462, 0.4177], ["O", 0.7192, 0.5495, 0.3357], ["O", 0.4733, 0.5386, 0.438], ["O", 0.4954, 0.4134, 0.8642], ["O", 0.1258, 0.0281, 0.6496], ["O", 0.6642, 0.2378, 0.3859], ["O", 0.934, 0.7926, 0.3255], ["Al", 0.5438, 0.8981, 0.6998], ["Ta", 0.1254, 0.2203, 0.6467], ["O", 0.398, 0.5987, 0.2577], ["O", 0.5337, 0.9825, 0.6], ["O", 0.9982, 0.0238, 0.7371], ["O", 0.4576, 0.1568, 0.8418], ["O", 0.4656, 0.5078, 0.3378], ["O", 0.2911, 0.634, 0.4752], ["Ta", 0.0381, 0.5036, 0.7306], ["O", 0.5266, 0.902, 0.7637], ["Al", 0.9035, 0.7742, 0.5654], ["Al", 0.7306, 0.0098, 0.3534], ["O", 0.1214, 0.5947, 0.6691], ["Ta", 0.5532, 0.9142, 0.4387], ["O", 0.5101, 0.928, 0.8531], ["Al", 0.0673, 0.9304, 0.7061], ["Al", 0.4252, 0.6209, 0.4796], ["O", 0.7593, 0.0231, 0.8567], ["Al", 0.863, 0.6354, 0.3051], ["O", 0.659, 0.1352, 0.8025], ["Al", 0.9771, 0.2665, 0.7967], ["O", 0.9345, 0.7885, 0.7299], ["Al", 0.2342, 0.7444, 0.4547], ["O", 0.5931, 0.8678, 0.37], ["Al", 0.4533, 0.395, 0.6287], ["O", 0.2999, 0.0655, 0.4046], ["H", 0.6638, 0.5393, 0.2401], ["H", 0.131, 0.0506, 0.2954], ["H", 0.7045, 0.8418, 0.2199], ["H", 0.8595, 0.6915, 0.2213], ["H", 0.5976, 0.1897, 0.8905], ["H", 0.5734, 0.6546, 0.8435], ["H", 0.5654, 0.4398, 0.8863], ["H", 0.2073, 0.5714, 0.8574]]}, "structure_after_r2scan": {"lattice_angstrom": [[12.271, 0.0, 0.0], [-6.135, 10.627, 0.0], [0.0, 0.0, 27.031]], "sites_fractional": [["Mo", 0.1698, 0.5997, 0.0504], ["Te", 0.8401, 0.2668, 0.9842], ["Te", 0.8358, 0.267, 0.1172], ["Mo", 0.333, 0.9304, 0.0512], ["Te", 0.0025, 0.5994, 0.9836], ["Te", 0.0016, 0.5995, 0.1162], ["Mo", 0.1684, 0.0981, 0.0508], ["Te", 0.8347, 0.7667, 0.9836], ["Te", 0.8358, 0.7664, 0.1167], ["Mo", 0.3336, 0.4312, 0.0501], ["Te", 0.0023, 0.1, 0.9843], ["Te", 0.0018, 0.0985, 0.1173], ["Mo", 0.5021, 0.7676, 0.0506], ["Te", 0.168, 0.4325, 0.9836], ["Te", 0.1702, 0.4341, 0.1176], ["Mo", 0.5005, 0.266, 0.0505], ["Te", 0.1688, 0.9324, 0.9836], ["Te", 0.1671, 0.9313, 0.1174], ["Mo", 0.6687, 0.5998, 0.0506], ["Te", 0.3335, 0.2643, 0.9836], ["Te", 0.3344, 0.2658, 0.1172], ["Mo", 0.8343, 0.9329, 0.0505], ["Te", 0.5014, 0.5998, 0.9841], ["Te", 0.5, 0.5978, 0.1161], ["Mo", 0.6701, 0.1017, 0.0499], ["Te", 0.3355, 0.7665, 0.9837], ["Te", 0.3354, 0.7654, 0.1177], ["Mo", 0.8351, 0.432, 0.05], ["Te", 0.4991, 0.0968, 0.985], ["Te", 0.5019, 0.0996, 0.1167], ["Mo", 0.0019, 0.7666, 0.05], ["Te", 0.6677, 0.4326, 0.9842], ["Te", 0.6684, 0.4325, 0.1167], ["Mo", 0.0042, 0.2673, 0.0516], ["Te", 0.6686, 0.9342, 0.9836], ["Te", 0.6686, 0.9359, 0.1164], ["O", 0.0782, 0.1691, 0.5698], ["Al", 0.7763, 0.784, 0.7401], ["O", 0.1883, 0.7385, 0.5218], ["Al", 0.7986, 0.2121, 0.7019], ["Al", 0.7475, 0.8147, 0.6231], ["Al", 0.4608, 0.3119, 0.8224], ["O", 0.5419, 0.371, 0.4858], ["Al", 0.1909, 0.7424, 0.8171], ["O", 0.0694, 0.8577, 0.5747], ["Al", 0.4736, 0.1151, 0.5913], ["O", 0.453, 0.1146, 0.743], ["Al", 0.7666, 0.2251, 0.5443], ["O", 0.6135, 0.7803, 0.857], ["O", 0.4863, 0.1973, 0.6453], ["O", 0.3994, 0.1972, 0.5553], ["O", 0.6197, 0.2238, 0.5576], ["Al", 0.2163, 0.7684, 0.6963], ["O", 0.1183, 0.6427, 0.413], ["O", 0.8847, 0.5281, 0.613], ["Ta", 0.4328, 0.3817, 0.439], ["O", 0.7062, 0.1135, 0.3082], ["O", 0.9283, 0.3805, 0.6873], ["O", 0.5708, 0.5232, 0.2521], ["O", 0.9296, 0.558, 0.7608], ["O", 0.797, 0.8748, 0.6815], ["O", 0.3201, 0.2802, 0.7882], ["O", 0.4404, 0.3588, 0.6914], ["Al", 0.7809, 0.2516, 0.4228], ["O", 0.9475, 0.5838, 0.3272], ["Ta", 0.4831, 0.0549, 0.8083], ["O", 0.3839, 0.6573, 0.3661], ["O", 0.1145, 0.5234, 0.5676], ["O", 0.5158, 0.7685, 0.6738], ["Ta", 0.6419, 0.9234, 0.8225], ["O", 0.2928, 0.3008, 0.6095], ["O", 0.4705, 0.5619, 0.6354], ["O", 0.0613, 0.7787, 0.8155], ["O", 0.5388, 0.3885, 0.3883], ["Ta", 0.2452, 0.2059, 0.5413], ["O", 0.8775, 0.3106, 0.5892], ["O", 0.8147, 0.621, 0.2424], ["Ta", 0.9953, 0.46, 0.617], ["Al", 0.9149, 0.0739, 0.5847], ["Ta", 0.3085, 0.5355, 0.3136], ["O", 0.318, 0.9729, 0.599], ["O", 0.5442, 0.7703, 0.4484], ["Al", 0.1741, 0.9432, 0.8122], ["O", 0.2961, 0.908, 0.8173], ["O", 0.6306, 0.6468, 0.7212], ["O", 0.6282, 0.3311, 0.2894], ["O", 0.442, 0.0681, 0.3223], ["O", 0.625, 0.741, 0.31], ["Ta", 0.8878, 0.8814, 0.3732], ["Al", 0.1705, 0.9406, 0.6229], ["Al", 0.4653, 0.6834, 0.6005], ["O", 0.1839, 0.0098, 0.7538], ["Al", 0.2516, 0.2602, 0.3398], ["O", 0.7509, 0.9046, 0.7682], ["O", 0.1542, 0.8539, 0.4585], ["Al", 0.489, 0.6258, 0.6981], ["O", 0.1405, 0.8496, 0.6769], ["Al", 0.9287, 0.6961, 0.7773], ["O", 0.5784, 0.9595, 0.505], ["Al", 0.5586, 0.666, 0.2524], ["Al", 0.7582, 0.2092, 0.8528], ["O", 0.1088, 0.3707, 0.6392], ["O", 0.8685, 0.9127, 0.579], ["Al", 0.6642, 0.5298, 0.7453], ["O", 0.2213, 0.3594, 0.3065], ["Al", 0.3376, 0.3722, 0.7345], ["Al", 0.1687, 0.9968, 0.4409], ["O", 0.1396, 0.0495, 0.8403], ["O", 0.7837, 0.0841, 0.5609], ["Al", 0.0769, 0.787, 0.5157], ["O", 0.1718, 0.0889, 0.3256], ["O", 0.6901, 0.2594, 0.7037], ["Ta", 0.5448, 0.2637, 0.7077], ["O", 0.1781, 0.0722, 0.4984], ["O", 0.7707, 0.6513, 0.7851], ["O", 0.568, 0.3778, 0.7706], ["O", 0.3101, 0.3383, 0.4998], ["O", 0.3909, 0.2626, 0.3183], ["O", 0.9419, 0.1191, 0.6487], ["O", 0.0899, 0.4262, 0.7673], ["Ta", 0.5605, 0.4327, 0.3186], ["O", 0.1857, 0.2581, 0.7133], ["O", 0.3869, 0.8809, 0.4317], ["O", 0.2803, 0.2985, 0.402], ["Al", 0.3303, 0.1051, 0.3433], ["O", 0.705, 0.0415, 0.6885], ["O", 0.917, 0.3651, 0.3903], ["O", 0.9038, 0.3258, 0.8365], ["Ta", 0.0295, 0.5261, 0.3658], ["O", 0.1853, 0.6951, 0.7544], ["O", 0.8599, 0.0054, 0.3467], ["O", 0.0637, 0.2161, 0.817], ["O", 0.7329, 0.7648, 0.401], ["Al", 0.2527, 0.6421, 0.5408], ["Al", 0.3832, 0.8798, 0.6168], ["O", 0.3708, 0.5236, 0.7354], ["O", 0.7947, 0.2697, 0.4846], ["O", 0.693, 0.4779, 0.6881], ["Ta", 0.5591, 0.7, 0.3733], ["O", 0.4084, 0.6079, 0.5422], ["O", 0.1936, 0.6472, 0.8613], ["O", 0.886, 0.1799, 0.7447], ["O", 0.6812, 0.242, 0.8991], ["Al", 0.5588, 0.3258, 0.5436], ["O", 0.591, 0.4333, 0.5941], ["O", 0.6464, 0.7689, 0.2069], ["Ta", 0.6114, 0.1895, 0.3228], ["O", 0.7818, 0.6902, 0.6104], ["Al", 0.7457, 0.5318, 0.6278], ["Ta", 0.1377, 0.1406, 0.785], ["O", 0.1504, 0.5317, 0.322], ["O", 0.9143, 0.7212, 0.5119], ["O", 0.3782, 0.8701, 0.6816], ["Al", 0.6295, 0.9564, 0.5648], ["Al", 0.8453, 0.0242, 0.7163], ["O", 0.6217, 0.8167, 0.5881], ["O", 0.7156, 0.0816, 0.4122], ["O", 0.3517, 0.737, 0.5927], ["O", 0.018, 0.9573, 0.4173], ["O", 0.7161, 0.5635, 0.335], ["O", 0.4718, 0.551, 0.4373], ["O", 0.496, 0.4293, 0.8642], ["O", 0.1247, 0.0418, 0.6506], ["O", 0.6563, 0.2462, 0.3857], ["O", 0.9296, 0.8055, 0.3238], ["Al", 0.5453, 0.912, 0.7016], ["Ta", 0.1244, 0.2337, 0.6469], ["O", 0.3941, 0.6123, 0.2569], ["O", 0.534, 0.9989, 0.5998], ["O", 0.9982, 0.0388, 0.7376], ["O", 0.444, 0.1665, 0.8409], ["O", 0.4623, 0.5202, 0.3375], ["O", 0.2908, 0.6477, 0.4753], ["Ta", 0.0405, 0.518, 0.7313], ["O", 0.5331, 0.9219, 0.7655], ["Al", 0.9031, 0.7886, 0.5655], ["Al", 0.7287, 0.022, 0.3521], ["O", 0.1212, 0.6093, 0.6692], ["Ta", 0.5519, 0.9264, 0.438], ["O", 0.5192, 0.9565, 0.8542], ["Al", 0.067, 0.9455, 0.7076], ["Al", 0.4246, 0.6336, 0.479], ["O", 0.7686, 0.0645, 0.8517], ["Al", 0.8598, 0.6484, 0.3037], ["O", 0.6538, 0.1663, 0.8013], ["Al", 0.9771, 0.2814, 0.7953], ["O", 0.9351, 0.8026, 0.7307], ["Al", 0.2333, 0.7571, 0.4549], ["O", 0.5916, 0.8801, 0.3692], ["Al", 0.4518, 0.4085, 0.6294], ["O", 0.2992, 0.0816, 0.4044], ["H", 0.6562, 0.5481, 0.2381], ["H", 0.1336, 0.0635, 0.2934], ["H", 0.7183, 0.8468, 0.2168], ["H", 0.8628, 0.6624, 0.2135], ["H", 0.5952, 0.2182, 0.8923], ["H", 0.5618, 0.6898, 0.8583], ["H", 0.541, 0.4344, 0.8941], ["H", 0.1378, 0.5579, 0.8626]]}, "definitions": "The barrier for holes is the channel's valence edge less the insulator's, and that for electrons is the insulator's conduction edge less the channel's. By our own rule, the glass's valence edge passes over one filled level for every 20 anions, which in oxides usually puts it 0.2 to 0.7 eV under the highest, and with nitrogen can put it further. Its conduction edge passes over up to as many empty levels that are spread over fewer than ten atoms.", "run_times": ["r²SCAN and HSE06 on the channel in our DFT code, 2 runs (3 to 12 atoms): 17 to 235 s each on 16 vCPUs (AMD EPYC, Intel Xeon).", "melt, quench and vibrations of the glass with PET-MAD, 6 runs (112 atoms): 2,034 to 2,178 s each on 4 vCPUs (AMD EPYC).", "r²SCAN relaxation of the glass in our DFT code, 6 runs (112 atoms): 104 to 454 s each on 16 vCPUs (AMD EPYC, Intel Xeon).", "levels of the glass in our DFT code, once with HSE06 and twice with dielectric-dependent PBE0, 6 runs (112 atoms): 170 to 621 s each on 16 vCPUs (AMD EPYC, Intel Xeon).", "melt and quench of the film with PET-MAD, 16 runs (163 atoms): 2,739 to 3,248 s each on 4 vCPUs (AMD EPYC).", "relaxation of the sheet on the film with PET-MAD and D3, 16 runs (199 atoms): 315 to 907 s each on 4 vCPUs (AMD EPYC, Intel Xeon).", "r²SCAN+rVV10 relaxation of the stack in our DFT code, 16 runs (199 atoms): 102 to 354 s each on 16 vCPUs (AMD EPYC, Intel Xeon)."]}